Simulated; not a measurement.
{"material": "amorphous In₀.₈Nb₀.₂O₁.₇ on 4H-SiC", "family": "amorphous insulators on GaN and silicon carbide", "design": {"channel": "4H-SiC", "host": "In", "guest": "Nb", "share": 0.2, "nitrogen": 0}, "what": "one periodic stack of amorphous In₀.₈Nb₀.₂O₁.₇ and 4H-SiC(0001), with two interfaces", "formula": "In32Nb8C120H24O80Si120", "method": "Quenched from the melt with the learned potential PET-MAD, and partly relaxed in r²SCAN with the channel's inner planes held. The barriers use this stack's line-up, HSE06 edges for the channel, and dielectric-dependent PBE0 edges for the vibrating glass. The channel is two mirrored halves, whose backs are capped with hydrogen and face each other across a gap.", "check_against_measurements": {"summary": "Barriers for holes were compared with 18 photoemission values from three groups, mostly of simple oxides on GaN. A change of insulator within one group's values was 0.63 eV off, against 1.03 eV for predicting no change, but among the metal oxides alone it was hardly better than predicting no change. Barriers for electrons failed the same check (1.6 eV off, no better than no change), and oxynitrides, the interface's own dipole and the other properties are unchecked.", "properties": {"barrier for holes": {"bar": "missed, with an error in a change of 0.63 eV, where 0.5 was allowed and predicting no change gives 1.03", "least_change_taken_as_resolved": "0.65 eV"}}, "failed": {"barrier for electrons": "an error in a change of 1.63 eV, against a bar of 0.50 and 1.60 for predicting no change"}}, "known_limit": "Against 12 measured cases on GaN and SiC, ten of this method's conduction edges were within about 0.8 eV, as often high as low. MgO's was about 3 eV too low, and that of an oxide of Al and Ti 1.5 eV too high. So a change in the barrier for electrons between insulators was no better than predicting none.", "caveats": ["By our own rule, a cell is partly crystallised if its cations' strongest Bragg peak is over half a perfect crystal's. Glassy ones have 0.15 to 0.4 of it, and some lie between.", "The hybrid's gaps of these glasses can miss those of real films by about 2 eV either way. Silica's is 9.9 eV against a measured 8.9 (Afanas'ev and Stesmans, 2000), and MgO's barriers on GaN are 2.3 eV for holes and 0.1 for electrons, against a measured 1.2 and 2.8 (Supardan and colleagues, 2019)."], "quench_ps": 13.8, "partly_crystallised": false, "strongest_bragg_peak_of_the_cations": 0.238, "barriers_ev": {"electrons": -2.07, "holes": 2.432}, "r2scan_gap_at_one_k_point_ev": 0.962, "largest_force_left_ev_angstrom": 0.124, "structure_from_learned_potential": {"lattice_angstrom": [[9.228, 5.328, 0.0], [-9.228, 5.328, 0.0], [0.0, 0.0, 46.426]], "sites_fractional": [["Si", 0.9992, 0.5009, 0.5891], ["Si", 0.1664, 0.8346, 0.5913], ["Si", 0.999, 0.0019, 0.589], ["Si", 0.1674, 0.3382, 0.5899], ["Si", 0.3359, 0.6726, 0.5911], ["Si", 0.3331, 0.1662, 0.5906], ["Si", 0.501, 0.5017, 0.5921], ["Si", 0.6694, 0.8369, 0.5902], ["Si", 0.502, 0.004, 0.5898], ["Si", 0.6678, 0.3352, 0.5901], ["Si", 0.8343, 0.6659, 0.5911], ["Si", 0.8358, 0.1693, 0.5917], ["C", 0.1678, 0.6686, 0.577], ["C", 0.3335, 0.0013, 0.5768], ["C", 0.1686, 0.1702, 0.5769], ["C", 0.3363, 0.5046, 0.5774], ["C", 0.5018, 0.8365, 0.577], ["C", 0.4996, 0.3345, 0.5774], ["C", 0.6674, 0.6675, 0.5777], ["C", 0.8334, 0.0027, 0.5763], ["C", 0.6691, 0.1696, 0.5768], ["C", 0.8332, 0.501, 0.5763], ["C", 0.9995, 0.8335, 0.5769], ["C", 0.0007, 0.3349, 0.5764], ["Si", 0.1671, 0.6671, 0.5364], ["Si", 0.3332, 0.0002, 0.5363], ["Si", 0.1673, 0.1675, 0.5362], ["Si", 0.3341, 0.501, 0.5366], ["Si", 0.5001, 0.8337, 0.5363], ["Si", 0.4997, 0.3335, 0.5365], ["Si", 0.6667, 0.6666, 0.5367], ["Si", 0.833, 0.0005, 0.5361], ["Si", 0.6673, 0.1672, 0.5363], ["Si", 0.8331, 0.5002, 0.536], ["Si", 0.9996, 0.8329, 0.5364], ["Si", 0.9999, 0.3332, 0.5361], ["C", 0.1667, 0.5, 0.5226], ["C", 0.3333, 0.8333, 0.5226], ["C", 0.1667, 1.0, 0.5226], ["C", 0.3333, 0.3333, 0.5226], ["C", 0.5, 0.6667, 0.5226], ["C", 0.5, 0.1667, 0.5226], ["C", 0.6667, 0.5, 0.5226], ["C", 0.8333, 0.8333, 0.5226], ["C", 0.6667, 1.0, 0.5226], ["C", 0.8333, 0.3333, 0.5226], ["C", 0.0, 0.6667, 0.5226], ["C", 0.0, 0.1667, 0.5226], ["Si", 0.1667, 0.5, 0.4818], ["Si", 0.3333, 0.8333, 0.4818], ["Si", 0.1667, 1.0, 0.4818], ["Si", 0.3333, 0.3333, 0.4818], ["Si", 0.5, 0.6667, 0.4818], ["Si", 0.5, 0.1667, 0.4818], ["Si", 0.6667, 0.5, 0.4818], ["Si", 0.8333, 0.8333, 0.4818], ["Si", 0.6667, 1.0, 0.4818], ["Si", 0.8333, 0.3333, 0.4818], ["Si", 0.0, 0.6667, 0.4818], ["Si", 0.0, 0.1667, 0.4818], ["C", 0.1667, 0.6667, 0.4682], ["C", 0.3333, 0.0, 0.4682], ["C", 0.1667, 0.1667, 0.4682], ["C", 0.3333, 0.5, 0.4682], ["C", 0.5, 0.8333, 0.4682], ["C", 0.5, 0.3333, 0.4682], ["C", 0.6667, 0.6667, 0.4682], ["C", 0.8333, 0.0, 0.4682], ["C", 0.6667, 0.1667, 0.4682], ["C", 0.8333, 0.5, 0.4682], ["C", 0.0, 0.8333, 0.4682], ["C", 0.0, 0.3333, 0.4682], ["Si", 0.1667, 0.6667, 0.4276], ["Si", 0.3333, 0.0, 0.4276], ["Si", 0.1667, 0.1667, 0.4276], ["Si", 0.3333, 0.5, 0.4276], ["Si", 0.5, 0.8333, 0.4276], ["Si", 0.5, 0.3333, 0.4276], ["Si", 0.6667, 0.6667, 0.4276], ["Si", 0.8333, 0.0, 0.4276], ["Si", 0.6667, 0.1667, 0.4276], ["Si", 0.8333, 0.5, 0.4276], ["Si", 0.0, 0.8333, 0.4276], ["Si", 0.0, 0.3333, 0.4276], ["C", 1.0, 0.5, 0.4141], ["C", 0.1667, 0.8333, 0.4141], ["C", 0.0, 0.0, 0.4141], ["C", 0.1667, 0.3333, 0.4141], ["C", 0.3333, 0.6667, 0.4141], ["C", 0.3333, 0.1667, 0.4141], ["C", 0.5, 0.5, 0.4141], ["C", 0.6667, 0.8333, 0.4141], ["C", 0.5, 1.0, 0.4141], ["C", 0.6667, 0.3333, 0.4141], ["C", 0.8333, 0.6667, 0.4141], ["C", 0.8333, 0.1667, 0.4141], ["Si", 1.0, 0.5, 0.3733], ["Si", 0.1667, 0.8333, 0.3733], ["Si", 0.0, 0.0, 0.3733], ["Si", 0.1667, 0.3333, 0.3733], ["Si", 0.3333, 0.6667, 0.3733], ["Si", 0.3333, 0.1667, 0.3733], ["Si", 0.5, 0.5, 0.3733], ["Si", 0.6667, 0.8333, 0.3733], ["Si", 0.5, 1.0, 0.3733], ["Si", 0.6667, 0.3333, 0.3733], ["Si", 0.8333, 0.6667, 0.3733], ["Si", 0.8333, 0.1667, 0.3733], ["C", 0.1667, 0.6667, 0.3598], ["C", 0.3333, 0.0, 0.3598], ["C", 0.1667, 0.1667, 0.3598], ["C", 0.3333, 0.5, 0.3598], ["C", 0.5, 0.8333, 0.3598], ["C", 0.5, 0.3333, 0.3598], ["C", 0.6667, 0.6667, 0.3598], ["C", 0.8333, 0.0, 0.3598], ["C", 0.6667, 0.1667, 0.3598], ["C", 0.8333, 0.5, 0.3598], ["C", 0.0, 0.8333, 0.3598], ["C", 0.0, 0.3333, 0.3598], ["H", 0.1667, 0.6667, 0.3367], ["H", 0.3333, 0.0, 0.3367], ["H", 0.1667, 0.1667, 0.3367], ["H", 0.3333, 0.5, 0.3367], ["H", 0.5, 0.8333, 0.3367], ["H", 0.5, 0.3333, 0.3367], ["H", 0.6667, 0.6667, 0.3367], ["H", 0.8333, 0.0, 0.3367], ["H", 0.6667, 0.1667, 0.3367], ["H", 0.8333, 0.5, 0.3367], ["H", 0.0, 0.8333, 0.3367], ["H", 0.0, 0.3333, 0.3367], ["Si", 0.9957, 0.5037, 0.9999], ["Si", 0.1656, 0.8361, 0.9993], ["Si", 0.001, 0.0031, 0.0001], ["Si", 0.1651, 0.3336, 0.9996], ["Si", 0.3337, 0.6659, 0.9986], ["Si", 0.3364, 0.1727, 0.0006], ["Si", 0.5022, 0.498, 0.0018], ["Si", 0.6667, 0.8365, 0.0001], ["Si", 0.4982, 0.0015, 0.9979], ["Si", 0.6646, 0.3339, 0.0011], ["Si", 0.8308, 0.6698, 0.9995], ["Si", 0.8334, 0.1673, 0.9988], ["C", 0.1678, 0.6683, 0.0125], ["C", 0.3332, 0.0021, 0.0129], ["C", 0.167, 0.1694, 0.0138], ["C", 0.333, 0.5001, 0.013], ["C", 0.4975, 0.8338, 0.0126], ["C", 0.5004, 0.334, 0.0155], ["C", 0.6657, 0.6695, 0.0139], ["C", 0.8336, 0.0018, 0.0135], ["C", 0.6663, 0.166, 0.0128], ["C", 0.8314, 0.5028, 0.0138], ["C", 0.9992, 0.8351, 0.0134], ["C", 0.9985, 0.3357, 0.0128], ["Si", 0.1674, 0.6671, 0.0536], ["Si", 0.3335, 0.0002, 0.0536], ["Si", 0.1667, 0.1672, 0.0542], ["Si", 0.333, 0.5001, 0.0539], ["Si", 0.4991, 0.8333, 0.0536], ["Si", 0.5, 0.3332, 0.055], ["Si", 0.6668, 0.6675, 0.0543], ["Si", 0.8333, 0.0003, 0.054], ["Si", 0.6666, 0.166, 0.0536], ["Si", 0.8331, 0.5006, 0.0542], ["Si", 0.9998, 0.8337, 0.0539], ["Si", 0.9994, 0.3336, 0.0537], ["C", 0.1667, 0.5, 0.0677], ["C", 0.3333, 0.8333, 0.0677], ["C", 0.1667, 1.0, 0.0677], ["C", 0.3333, 0.3333, 0.0677], ["C", 0.5, 0.6667, 0.0677], ["C", 0.5, 0.1667, 0.0677], ["C", 0.6667, 0.5, 0.0677], ["C", 0.8333, 0.8333, 0.0677], ["C", 0.6667, 1.0, 0.0677], ["C", 0.8333, 0.3333, 0.0677], ["C", 0.0, 0.6667, 0.0677], ["C", 0.0, 0.1667, 0.0677], ["Si", 0.1667, 0.5, 0.1085], ["Si", 0.3333, 0.8333, 0.1085], ["Si", 0.1667, 1.0, 0.1085], ["Si", 0.3333, 0.3333, 0.1085], ["Si", 0.5, 0.6667, 0.1085], ["Si", 0.5, 0.1667, 0.1085], ["Si", 0.6667, 0.5, 0.1085], ["Si", 0.8333, 0.8333, 0.1085], ["Si", 0.6667, 1.0, 0.1085], ["Si", 0.8333, 0.3333, 0.1085], ["Si", 0.0, 0.6667, 0.1085], ["Si", 0.0, 0.1667, 0.1085], ["C", 0.1667, 0.6667, 0.1221], ["C", 0.3333, 0.0, 0.1221], ["C", 0.1667, 0.1667, 0.1221], ["C", 0.3333, 0.5, 0.1221], ["C", 0.5, 0.8333, 0.1221], ["C", 0.5, 0.3333, 0.1221], ["C", 0.6667, 0.6667, 0.1221], ["C", 0.8333, 0.0, 0.1221], ["C", 0.6667, 0.1667, 0.1221], ["C", 0.8333, 0.5, 0.1221], ["C", 0.0, 0.8333, 0.1221], ["C", 0.0, 0.3333, 0.1221], ["Si", 0.1667, 0.6667, 0.1627], ["Si", 0.3333, 0.0, 0.1627], ["Si", 0.1667, 0.1667, 0.1627], ["Si", 0.3333, 0.5, 0.1627], ["Si", 0.5, 0.8333, 0.1627], ["Si", 0.5, 0.3333, 0.1627], ["Si", 0.6667, 0.6667, 0.1627], ["Si", 0.8333, 0.0, 0.1627], ["Si", 0.6667, 0.1667, 0.1627], ["Si", 0.8333, 0.5, 0.1627], ["Si", 0.0, 0.8333, 0.1627], ["Si", 0.0, 0.3333, 0.1627], ["C", 1.0, 0.5, 0.1761], ["C", 0.1667, 0.8333, 0.1761], ["C", 0.0, 0.0, 0.1761], ["C", 0.1667, 0.3333, 0.1761], ["C", 0.3333, 0.6667, 0.1761], ["C", 0.3333, 0.1667, 0.1761], ["C", 0.5, 0.5, 0.1761], ["C", 0.6667, 0.8333, 0.1761], ["C", 0.5, 1.0, 0.1761], ["C", 0.6667, 0.3333, 0.1761], ["C", 0.8333, 0.6667, 0.1761], ["C", 0.8333, 0.1667, 0.1761], ["Si", 1.0, 0.5, 0.2169], ["Si", 0.1667, 0.8333, 0.2169], ["Si", 0.0, 0.0, 0.2169], ["Si", 0.1667, 0.3333, 0.2169], ["Si", 0.3333, 0.6667, 0.2169], ["Si", 0.3333, 0.1667, 0.2169], ["Si", 0.5, 0.5, 0.2169], ["Si", 0.6667, 0.8333, 0.2169], ["Si", 0.5, 1.0, 0.2169], ["Si", 0.6667, 0.3333, 0.2169], ["Si", 0.8333, 0.6667, 0.2169], ["Si", 0.8333, 0.1667, 0.2169], ["C", 0.1667, 0.6667, 0.2305], ["C", 0.3333, 0.0, 0.2305], ["C", 0.1667, 0.1667, 0.2305], ["C", 0.3333, 0.5, 0.2305], ["C", 0.5, 0.8333, 0.2305], ["C", 0.5, 0.3333, 0.2305], ["C", 0.6667, 0.6667, 0.2305], ["C", 0.8333, 0.0, 0.2305], ["C", 0.6667, 0.1667, 0.2305], ["C", 0.8333, 0.5, 0.2305], ["C", 0.0, 0.8333, 0.2305], ["C", 0.0, 0.3333, 0.2305], ["H", 0.1667, 0.6667, 0.2536], ["H", 0.3333, 0.0, 0.2536], ["H", 0.1667, 0.1667, 0.2536], ["H", 0.3333, 0.5, 0.2536], ["H", 0.5, 0.8333, 0.2536], ["H", 0.5, 0.3333, 0.2536], ["H", 0.6667, 0.6667, 0.2536], ["H", 0.8333, 0.0, 0.2536], ["H", 0.6667, 0.1667, 0.2536], ["H", 0.8333, 0.5, 0.2536], ["H", 0.0, 0.8333, 0.2536], ["H", 0.0, 0.3333, 0.2536], ["O", 0.2347, 0.6263, 0.7295], ["In", 0.4135, 0.6145, 0.7114], ["O", 0.9516, 0.5861, 0.7279], ["In", 0.7772, 0.8877, 0.7519], ["O", 0.2534, 0.449, 0.6829], ["O", 0.5674, 0.7424, 0.7422], ["O", 0.8103, 0.5605, 0.8174], ["O", 0.9106, 0.9775, 0.8563], ["O", 0.7416, 0.5729, 0.6854], ["O", 0.1197, 0.8589, 0.9102], ["O", 0.9942, 0.4991, 0.6244], ["O", 0.5874, 0.8223, 0.9084], ["O", 0.2012, 0.1018, 0.73], ["O", 0.7158, 0.7632, 0.7918], ["In", 0.8562, 0.7783, 0.8287], ["O", 0.154, 0.3321, 0.964], ["O", 0.4947, 0.0003, 0.9628], ["In", 0.1681, 0.5249, 0.65], ["O", 0.3402, 0.6852, 0.6266], ["In", 0.2767, 0.7186, 0.7723], ["O", 0.0192, 0.323, 0.9154], ["O", 0.4626, 0.8929, 0.793], ["O", 0.2583, 0.9222, 0.7591], ["O", 0.8197, 0.6746, 0.9649], ["O", 0.8189, 0.7405, 0.8992], ["In", 0.335, 0.0245, 0.7124], ["In", 0.9408, 0.1761, 0.8406], ["O", 0.4762, 0.0041, 0.6835], ["O", 0.7016, 0.307, 0.6837], ["Nb", 0.0324, 0.4649, 0.7203], ["O", 0.8412, 0.1728, 0.6263], ["O", 0.4207, 0.256, 0.683], ["In", 0.5291, 0.8757, 0.6549], ["O", 0.5108, 0.4908, 0.9668], ["O", 0.6623, 0.842, 0.9648], ["O", 0.3666, 0.9119, 0.878], ["Nb", 0.5633, 0.3765, 0.934], ["O", 0.0851, 0.851, 0.8518], ["O", 0.6867, 0.1453, 0.8993], ["In", 0.5203, 0.1764, 0.6535], ["O", 0.6531, 0.7692, 0.8497], ["O", 0.5017, 0.4994, 0.6278], ["O", 0.0319, 0.3394, 0.8033], ["O", 0.0608, 0.5962, 0.9063], ["O", 0.3324, 0.1626, 0.6267], ["O", 0.7243, 0.9981, 0.6804], ["Nb", 0.5935, 0.3549, 0.8257], ["In", 0.5302, 0.5641, 0.7696], ["In", 0.2512, 0.0267, 0.9371], ["O", 0.1585, 0.8378, 0.9643], ["O", 0.828, 0.65, 0.6264], ["In", 0.1864, 0.0638, 0.8348], ["O", 0.4122, 0.4314, 0.7298], ["O", 0.8961, 0.8637, 0.6732], ["O", 0.8571, 0.0252, 0.9131], ["O", 0.1635, 0.2426, 0.8413], ["O", 0.3364, 0.6511, 0.9618], ["O", 0.7531, 0.4584, 0.9181], ["In", 0.9896, 0.5055, 0.8249], ["O", 0.1254, 0.1546, 0.6727], ["In", 0.1155, 0.9557, 0.6533], ["O", 0.4881, 0.4406, 0.811], ["In", 0.5276, 0.66, 0.9401], ["In", 0.9113, 0.08, 0.6574], ["O", 0.0312, 0.5365, 0.6808], ["Nb", 0.759, 0.857, 0.8865], ["O", 0.1595, 0.636, 0.8514], ["O", 0.6731, 0.5016, 0.7537], ["O", 0.6492, 0.2618, 0.7999], ["O", 0.1711, 0.3512, 0.6254], ["O", 0.1575, 0.872, 0.6902], ["O", 0.3558, 0.5818, 0.7892], ["In", 0.8587, 0.3646, 0.8964], ["In", 0.6165, 0.8635, 0.8138], ["O", 0.8392, 0.1594, 0.9635], ["In", 0.8798, 0.6073, 0.7691], ["In", 0.257, 0.3736, 0.8055], ["In", 0.5129, 0.1358, 0.8775], ["O", 0.9767, 0.0768, 0.7591], ["O", 0.0313, 0.9168, 0.8021], ["In", 0.59, 0.3904, 0.7138], ["O", 0.9374, 0.8186, 0.7476], ["O", 0.4145, 0.1667, 0.8398], ["In", 0.3228, 0.3318, 0.6525], ["O", 0.9913, 0.5183, 0.9648], ["O", 0.998, 0.006, 0.6237], ["Nb", 0.1346, 0.0048, 0.7663], ["O", 0.0667, 0.6292, 0.7879], ["O", 0.535, 0.1699, 0.7334], ["O", 0.5115, 0.4963, 0.9141], ["O", 0.1617, 0.1481, 0.9154], ["In", 0.1436, 0.5082, 0.9394], ["O", 0.7958, 0.08, 0.805], ["O", 0.1656, 0.8358, 0.6259], ["In", 0.9546, 0.6794, 0.9341], ["In", 0.1825, 0.2696, 0.7133], ["Nb", 0.0246, 0.1591, 0.9348], ["In", 0.8363, 0.4811, 0.655], ["In", 0.6603, 0.018, 0.9363], ["O", 0.6692, 0.3378, 0.6255], ["In", 0.5608, 0.09, 0.7719], ["O", 0.4489, 0.1943, 0.915], ["O", 0.5211, 0.6988, 0.6744], ["O", 0.6718, 0.8406, 0.6255], ["Nb", 0.1734, 0.7776, 0.8769], ["O", 0.6583, 0.3599, 0.8625], ["O", 0.5057, 0.0107, 0.625], ["In", 0.6942, 0.6943, 0.6543], ["O", 0.245, 0.1737, 0.7886], ["O", 0.9035, 0.337, 0.8544], ["O", 0.1128, 0.3526, 0.7484], ["O", 0.8769, 0.3538, 0.7524], ["In", 0.7068, 0.1415, 0.7067], ["O", 0.6508, 0.3327, 0.9667], ["O", 0.3492, 0.1928, 0.9659], ["O", 0.7296, 0.0698, 0.7496], ["In", 0.943, 0.7503, 0.7042], ["O", 0.0141, 0.0225, 0.965], ["O", 0.952, 0.2749, 0.7032], ["Nb", 0.9294, 0.2261, 0.7693]]}, "structure_after_r2scan": {"lattice_angstrom": [[9.228, 5.328, 0.0], [-9.228, 5.328, 0.0], [0.0, 0.0, 46.426]], "sites_fractional": [["Si", 0.9986, 0.4987, 0.5889], ["Si", 0.1663, 0.8324, 0.5909], ["Si", 0.9977, 0.999, 0.5889], ["Si", 0.166, 0.3347, 0.5895], ["Si", 0.3348, 0.6695, 0.5907], ["Si", 0.3326, 0.1635, 0.59], ["Si", 0.4995, 0.4981, 0.5919], ["Si", 0.6687, 0.8339, 0.5902], ["Si", 0.5016, 0.0009, 0.5892], ["Si", 0.6666, 0.3325, 0.5896], ["Si", 0.834, 0.6635, 0.5909], ["Si", 0.8347, 0.1669, 0.5915], ["C", 0.1671, 0.6663, 0.5769], ["C", 0.3333, 0.9988, 0.5766], ["C", 0.1673, 0.1672, 0.577], ["C", 0.335, 0.5016, 0.5775], ["C", 0.5013, 0.8335, 0.5769], ["C", 0.4988, 0.3323, 0.5772], ["C", 0.6667, 0.6648, 0.5779], ["C", 0.8324, 0.0004, 0.5764], ["C", 0.6684, 0.1673, 0.5767], ["C", 0.8327, 0.4989, 0.5764], ["C", 0.9991, 0.8316, 0.5769], ["C", 0.9998, 0.3327, 0.5764], ["Si", 0.1669, 0.6667, 0.5362], ["Si", 0.3331, 0.9998, 0.5361], ["Si", 0.167, 0.1669, 0.5361], ["Si", 0.3339, 0.5006, 0.5364], ["Si", 0.5001, 0.8331, 0.5361], ["Si", 0.4996, 0.3332, 0.5363], ["Si", 0.6666, 0.6661, 0.5366], ["Si", 0.8328, 0.0002, 0.536], ["Si", 0.6673, 0.1669, 0.5361], ["Si", 0.8331, 0.4998, 0.5359], ["Si", 0.9995, 0.8325, 0.5363], ["Si", 0.9997, 0.3328, 0.536], ["C", 0.1667, 0.5, 0.5226], ["C", 0.3333, 0.8333, 0.5226], ["C", 0.1667, 1.0, 0.5226], ["C", 0.3333, 0.3333, 0.5226], ["C", 0.5, 0.6667, 0.5226], ["C", 0.5, 0.1667, 0.5226], ["C", 0.6667, 0.5, 0.5226], ["C", 0.8333, 0.8333, 0.5226], ["C", 0.6667, 1.0, 0.5226], ["C", 0.8333, 0.3333, 0.5226], ["C", 0.0, 0.6667, 0.5226], ["C", 0.0, 0.1667, 0.5226], ["Si", 0.1667, 0.5, 0.4818], ["Si", 0.3333, 0.8333, 0.4818], ["Si", 0.1667, 1.0, 0.4818], ["Si", 0.3333, 0.3333, 0.4818], ["Si", 0.5, 0.6667, 0.4818], ["Si", 0.5, 0.1667, 0.4818], ["Si", 0.6667, 0.5, 0.4818], ["Si", 0.8333, 0.8333, 0.4818], ["Si", 0.6667, 1.0, 0.4818], ["Si", 0.8333, 0.3333, 0.4818], ["Si", 0.0, 0.6667, 0.4818], ["Si", 0.0, 0.1667, 0.4818], ["C", 0.1667, 0.6667, 0.4682], ["C", 0.3333, 0.0, 0.4682], ["C", 0.1667, 0.1667, 0.4682], ["C", 0.3333, 0.5, 0.4682], ["C", 0.5, 0.8333, 0.4682], ["C", 0.5, 0.3333, 0.4682], ["C", 0.6667, 0.6667, 0.4682], ["C", 0.8333, 0.0, 0.4682], ["C", 0.6667, 0.1667, 0.4682], ["C", 0.8333, 0.5, 0.4682], ["C", 0.0, 0.8333, 0.4682], ["C", 0.0, 0.3333, 0.4682], ["Si", 0.1667, 0.6667, 0.4276], ["Si", 0.3333, 0.0, 0.4276], ["Si", 0.1667, 0.1667, 0.4276], ["Si", 0.3333, 0.5, 0.4276], ["Si", 0.5, 0.8333, 0.4276], ["Si", 0.5, 0.3333, 0.4276], ["Si", 0.6667, 0.6667, 0.4276], ["Si", 0.8333, 0.0, 0.4276], ["Si", 0.6667, 0.1667, 0.4276], ["Si", 0.8333, 0.5, 0.4276], ["Si", 0.0, 0.8333, 0.4276], ["Si", 0.0, 0.3333, 0.4276], ["C", 1.0, 0.5, 0.4141], ["C", 0.1667, 0.8333, 0.4141], ["C", 0.0, 0.0, 0.4141], ["C", 0.1667, 0.3333, 0.4141], ["C", 0.3333, 0.6667, 0.4141], ["C", 0.3333, 0.1667, 0.4141], ["C", 0.5, 0.5, 0.4141], ["C", 0.6667, 0.8333, 0.4141], ["C", 0.5, 1.0, 0.4141], ["C", 0.6667, 0.3333, 0.4141], ["C", 0.8333, 0.6667, 0.4141], ["C", 0.8333, 0.1667, 0.4141], ["Si", 1.0, 0.5, 0.3733], ["Si", 0.1667, 0.8333, 0.3733], ["Si", 0.0, 0.0, 0.3733], ["Si", 0.1667, 0.3333, 0.3733], ["Si", 0.3333, 0.6667, 0.3733], ["Si", 0.3333, 0.1667, 0.3733], ["Si", 0.5, 0.5, 0.3733], ["Si", 0.6667, 0.8333, 0.3733], ["Si", 0.5, 1.0, 0.3733], ["Si", 0.6667, 0.3333, 0.3733], ["Si", 0.8333, 0.6667, 0.3733], ["Si", 0.8333, 0.1667, 0.3733], ["C", 0.1667, 0.6667, 0.3598], ["C", 0.3333, 0.0, 0.3598], ["C", 0.1667, 0.1667, 0.3598], ["C", 0.3333, 0.5, 0.3598], ["C", 0.5, 0.8333, 0.3598], ["C", 0.5, 0.3333, 0.3598], ["C", 0.6667, 0.6667, 0.3598], ["C", 0.8333, 0.0, 0.3598], ["C", 0.6667, 0.1667, 0.3598], ["C", 0.8333, 0.5, 0.3598], ["C", 0.0, 0.8333, 0.3598], ["C", 0.0, 0.3333, 0.3598], ["H", 0.1667, 0.6667, 0.3367], ["H", 0.3333, 0.0, 0.3367], ["H", 0.1667, 0.1667, 0.3367], ["H", 0.3333, 0.5, 0.3367], ["H", 0.5, 0.8333, 0.3367], ["H", 0.5, 0.3333, 0.3367], ["H", 0.6667, 0.6667, 0.3367], ["H", 0.8333, 0.0, 0.3367], ["H", 0.6667, 0.1667, 0.3367], ["H", 0.8333, 0.5, 0.3367], ["H", 0.0, 0.8333, 0.3367], ["H", 0.0, 0.3333, 0.3367], ["Si", 0.9951, 0.5018, 0.0], ["Si", 0.1644, 0.8335, 0.9997], ["Si", 0.0009, 0.0009, 0.001], ["Si", 0.1648, 0.3316, 0.0002], ["Si", 0.3337, 0.6641, 0.9988], ["Si", 0.3365, 0.1716, 0.0007], ["Si", 0.5022, 0.4958, 0.002], ["Si", 0.6659, 0.8339, 0.0004], ["Si", 0.4972, 0.9994, 0.9981], ["Si", 0.6647, 0.3325, 0.0013], ["Si", 0.8301, 0.6675, 0.9997], ["Si", 0.8334, 0.1659, 0.9991], ["C", 0.1674, 0.6665, 0.0124], ["C", 0.3323, 0.0005, 0.0127], ["C", 0.1673, 0.1679, 0.0139], ["C", 0.3331, 0.4984, 0.0129], ["C", 0.4974, 0.8325, 0.0126], ["C", 0.5004, 0.3321, 0.0155], ["C", 0.6652, 0.6676, 0.0139], ["C", 0.8331, 0.9999, 0.0135], ["C", 0.666, 0.1645, 0.0127], ["C", 0.8311, 0.5011, 0.0138], ["C", 0.9986, 0.8329, 0.0136], ["C", 0.9987, 0.3346, 0.0128], ["Si", 0.1673, 0.6668, 0.0537], ["Si", 0.3333, 0.0, 0.0537], ["Si", 0.1669, 0.167, 0.0544], ["Si", 0.333, 0.4997, 0.0541], ["Si", 0.4989, 0.833, 0.0537], ["Si", 0.4999, 0.3329, 0.0551], ["Si", 0.6667, 0.6671, 0.0544], ["Si", 0.8331, 0.9998, 0.0542], ["Si", 0.6665, 0.1658, 0.0537], ["Si", 0.833, 0.5003, 0.0543], ["Si", 0.9996, 0.8332, 0.0541], ["Si", 0.9993, 0.3334, 0.0539], ["C", 0.1667, 0.5, 0.0677], ["C", 0.3333, 0.8333, 0.0677], ["C", 0.1667, 1.0, 0.0677], ["C", 0.3333, 0.3333, 0.0677], ["C", 0.5, 0.6667, 0.0677], ["C", 0.5, 0.1667, 0.0677], ["C", 0.6667, 0.5, 0.0677], ["C", 0.8333, 0.8333, 0.0677], ["C", 0.6667, 1.0, 0.0677], ["C", 0.8333, 0.3333, 0.0677], ["C", 0.0, 0.6667, 0.0677], ["C", 0.0, 0.1667, 0.0677], ["Si", 0.1667, 0.5, 0.1085], ["Si", 0.3333, 0.8333, 0.1085], ["Si", 0.1667, 1.0, 0.1085], ["Si", 0.3333, 0.3333, 0.1085], ["Si", 0.5, 0.6667, 0.1085], ["Si", 0.5, 0.1667, 0.1085], ["Si", 0.6667, 0.5, 0.1085], ["Si", 0.8333, 0.8333, 0.1085], ["Si", 0.6667, 1.0, 0.1085], ["Si", 0.8333, 0.3333, 0.1085], ["Si", 0.0, 0.6667, 0.1085], ["Si", 0.0, 0.1667, 0.1085], ["C", 0.1667, 0.6667, 0.1221], ["C", 0.3333, 0.0, 0.1221], ["C", 0.1667, 0.1667, 0.1221], ["C", 0.3333, 0.5, 0.1221], ["C", 0.5, 0.8333, 0.1221], ["C", 0.5, 0.3333, 0.1221], ["C", 0.6667, 0.6667, 0.1221], ["C", 0.8333, 0.0, 0.1221], ["C", 0.6667, 0.1667, 0.1221], ["C", 0.8333, 0.5, 0.1221], ["C", 0.0, 0.8333, 0.1221], ["C", 0.0, 0.3333, 0.1221], ["Si", 0.1667, 0.6667, 0.1627], ["Si", 0.3333, 0.0, 0.1627], ["Si", 0.1667, 0.1667, 0.1627], ["Si", 0.3333, 0.5, 0.1627], ["Si", 0.5, 0.8333, 0.1627], ["Si", 0.5, 0.3333, 0.1627], ["Si", 0.6667, 0.6667, 0.1627], ["Si", 0.8333, 0.0, 0.1627], ["Si", 0.6667, 0.1667, 0.1627], ["Si", 0.8333, 0.5, 0.1627], ["Si", 0.0, 0.8333, 0.1627], ["Si", 0.0, 0.3333, 0.1627], ["C", 1.0, 0.5, 0.1761], ["C", 0.1667, 0.8333, 0.1761], ["C", 0.0, 0.0, 0.1761], ["C", 0.1667, 0.3333, 0.1761], ["C", 0.3333, 0.6667, 0.1761], ["C", 0.3333, 0.1667, 0.1761], ["C", 0.5, 0.5, 0.1761], ["C", 0.6667, 0.8333, 0.1761], ["C", 0.5, 1.0, 0.1761], ["C", 0.6667, 0.3333, 0.1761], ["C", 0.8333, 0.6667, 0.1761], ["C", 0.8333, 0.1667, 0.1761], ["Si", 1.0, 0.5, 0.2169], ["Si", 0.1667, 0.8333, 0.2169], ["Si", 0.0, 0.0, 0.2169], ["Si", 0.1667, 0.3333, 0.2169], ["Si", 0.3333, 0.6667, 0.2169], ["Si", 0.3333, 0.1667, 0.2169], ["Si", 0.5, 0.5, 0.2169], ["Si", 0.6667, 0.8333, 0.2169], ["Si", 0.5, 1.0, 0.2169], ["Si", 0.6667, 0.3333, 0.2169], ["Si", 0.8333, 0.6667, 0.2169], ["Si", 0.8333, 0.1667, 0.2169], ["C", 0.1667, 0.6667, 0.2305], ["C", 0.3333, 0.0, 0.2305], ["C", 0.1667, 0.1667, 0.2305], ["C", 0.3333, 0.5, 0.2305], ["C", 0.5, 0.8333, 0.2305], ["C", 0.5, 0.3333, 0.2305], ["C", 0.6667, 0.6667, 0.2305], ["C", 0.8333, 0.0, 0.2305], ["C", 0.6667, 0.1667, 0.2305], ["C", 0.8333, 0.5, 0.2305], ["C", 0.0, 0.8333, 0.2305], ["C", 0.0, 0.3333, 0.2305], ["H", 0.1667, 0.6667, 0.2536], ["H", 0.3333, 0.0, 0.2536], ["H", 0.1667, 0.1667, 0.2536], ["H", 0.3333, 0.5, 0.2536], ["H", 0.5, 0.8333, 0.2536], ["H", 0.5, 0.3333, 0.2536], ["H", 0.6667, 0.6667, 0.2536], ["H", 0.8333, 0.0, 0.2536], ["H", 0.6667, 0.1667, 0.2536], ["H", 0.8333, 0.5, 0.2536], ["H", 0.0, 0.8333, 0.2536], ["H", 0.0, 0.3333, 0.2536], ["O", 0.2288, 0.607, 0.7297], ["In", 0.4062, 0.595, 0.7108], ["O", 0.9443, 0.5674, 0.7268], ["In", 0.7706, 0.8665, 0.7514], ["O", 0.2434, 0.4323, 0.6831], ["O", 0.5626, 0.7196, 0.7413], ["O", 0.8118, 0.5385, 0.8141], ["O", 0.9246, 0.9888, 0.8615], ["O", 0.7364, 0.5601, 0.685], ["O", 0.1298, 0.8546, 0.9094], ["O", 0.9939, 0.4959, 0.6244], ["O", 0.5896, 0.8098, 0.9076], ["O", 0.1814, 0.0716, 0.7297], ["O", 0.7056, 0.7414, 0.791], ["In", 0.8449, 0.7411, 0.8261], ["O", 0.1547, 0.3269, 0.9642], ["O", 0.4909, 0.9953, 0.9627], ["In", 0.1667, 0.5159, 0.6492], ["O", 0.3391, 0.68, 0.6266], ["In", 0.2724, 0.6932, 0.7726], ["O", 0.0199, 0.3155, 0.9158], ["O", 0.4582, 0.862, 0.7933], ["O", 0.2696, 0.9216, 0.7622], ["O", 0.8193, 0.6701, 0.9649], ["O", 0.8256, 0.735, 0.9026], ["In", 0.3265, 0.0191, 0.7092], ["In", 0.9341, 0.1719, 0.8423], ["O", 0.4672, 0.9896, 0.6822], ["O", 0.6957, 0.2934, 0.6827], ["Nb", 0.0257, 0.4469, 0.7194], ["O", 0.8389, 0.17, 0.6264], ["O", 0.4119, 0.2384, 0.6828], ["In", 0.5215, 0.862, 0.6539], ["O", 0.5128, 0.4864, 0.967], ["O", 0.6601, 0.8358, 0.9648], ["O", 0.3608, 0.8883, 0.8757], ["Nb", 0.5572, 0.3652, 0.9346], ["O", 0.0479, 0.8037, 0.8534], ["O", 0.6849, 0.1272, 0.8997], ["In", 0.5166, 0.1657, 0.652], ["O", 0.6789, 0.7646, 0.8493], ["O", 0.498, 0.4924, 0.6279], ["O", 0.0183, 0.3218, 0.8032], ["O", 0.0588, 0.5873, 0.9068], ["O", 0.3319, 0.158, 0.6262], ["O", 0.7161, 0.9853, 0.6799], ["Nb", 0.5259, 0.285, 0.826], ["In", 0.5238, 0.5404, 0.7692], ["In", 0.2548, 0.0198, 0.9379], ["O", 0.1551, 0.8327, 0.9644], ["O", 0.8292, 0.6475, 0.6266], ["In", 0.1342, 0.0299, 0.8451], ["O", 0.4029, 0.4097, 0.7292], ["O", 0.8873, 0.8511, 0.6741], ["O", 0.8548, 0.0149, 0.9159], ["O", 0.1549, 0.2328, 0.8413], ["O", 0.3363, 0.6477, 0.9618], ["O", 0.7409, 0.4412, 0.9163], ["In", 0.9823, 0.4931, 0.825], ["O", 0.1186, 0.1408, 0.6729], ["In", 0.1003, 0.9366, 0.6528], ["O", 0.4778, 0.4189, 0.8105], ["In", 0.5265, 0.6518, 0.9405], ["In", 0.9039, 0.0712, 0.6569], ["O", 0.0277, 0.5198, 0.6805], ["Nb", 0.7671, 0.8498, 0.8886], ["O", 0.1575, 0.6168, 0.851], ["O", 0.6663, 0.4824, 0.7519], ["O", 0.597, 0.2103, 0.7994], ["O", 0.1676, 0.3434, 0.6252], ["O", 0.1479, 0.8529, 0.6896], ["O", 0.3474, 0.5551, 0.7877], ["In", 0.8543, 0.3491, 0.8986], ["In", 0.6209, 0.8508, 0.8143], ["O", 0.8402, 0.1579, 0.9637], ["In", 0.8712, 0.5735, 0.7683], ["In", 0.2436, 0.3532, 0.8051], ["In", 0.5043, 0.1086, 0.8795], ["O", 0.964, 0.0567, 0.76], ["O", 0.0279, 0.9139, 0.805], ["In", 0.5855, 0.3754, 0.7123], ["O", 0.9338, 0.7988, 0.7492], ["O", 0.3617, 0.1208, 0.8428], ["In", 0.3156, 0.3186, 0.6518], ["O", 0.9899, 0.5138, 0.9646], ["O", 0.9929, 0.9992, 0.6238], ["Nb", 0.1321, 0.9915, 0.7684], ["O", 0.0665, 0.6126, 0.7873], ["O", 0.5272, 0.1527, 0.7315], ["O", 0.5027, 0.4828, 0.9145], ["O", 0.1577, 0.1349, 0.9151], ["In", 0.1431, 0.5004, 0.9404], ["O", 0.7915, 0.0655, 0.8071], ["O", 0.1659, 0.8314, 0.6256], ["In", 0.9617, 0.68, 0.9355], ["In", 0.1769, 0.2499, 0.7138], ["Nb", 0.027, 0.1526, 0.9359], ["In", 0.833, 0.4709, 0.6542], ["In", 0.6605, 0.0084, 0.9381], ["O", 0.6659, 0.3334, 0.6251], ["In", 0.5212, 0.0485, 0.7694], ["O", 0.4455, 0.1808, 0.915], ["O", 0.5147, 0.6858, 0.6743], ["O", 0.6704, 0.835, 0.6257], ["Nb", 0.1658, 0.7544, 0.8769], ["O", 0.6296, 0.3191, 0.8591], ["O", 0.5062, 0.0038, 0.6245], ["In", 0.6877, 0.6821, 0.6536], ["O", 0.2402, 0.1693, 0.7853], ["O", 0.8952, 0.3301, 0.8559], ["O", 0.0977, 0.3287, 0.7477], ["O", 0.8674, 0.3378, 0.7528], ["In", 0.695, 0.1249, 0.7065], ["O", 0.6518, 0.3293, 0.9666], ["O", 0.351, 0.1918, 0.9656], ["O", 0.7154, 0.0494, 0.7507], ["In", 0.936, 0.7374, 0.705], ["O", 0.0161, 0.0192, 0.9657], ["O", 0.9367, 0.2571, 0.703], ["Nb", 0.914, 0.205, 0.7697]]}, "definitions": "The barrier for holes is the channel's valence edge less the insulator's, and that for electrons is the insulator's conduction edge less the channel's. By our own rule, the glass's valence edge passes over one filled level for every 20 anions, which in oxides usually puts it 0.2 to 0.7 eV under the highest, and with nitrogen can put it further. Its conduction edge passes over up to as many empty levels that are spread over fewer than ten atoms.", "run_times": ["r²SCAN and HSE06 on the channel's crystal (8 atoms): 8 s on 16 vCPUs (Intel Xeon).", "melt, quench and vibrations of the glass with PET-MAD, 6 runs (108 atoms): 2,076 to 2,560 s each on 4 vCPUs (AMD EPYC).", "r²SCAN relaxation of the glass in the DFT code, 6 runs (108 atoms): 312 to 765 s each on 16 vCPUs (AMD EPYC, Intel Xeon).", "levels of the glass in the DFT code, once with HSE06 and twice with dielectric-dependent PBE0, 6 runs (108 atoms): 258 to 495 s each on 16 vCPUs (AMD EPYC).", "melt and quench of the insulator on the channel with PET-MAD, 10 runs (288 atoms): 1,340 to 3,153 s each on 16 vCPUs (AMD EPYC).", "r²SCAN relaxation of the stack in the DFT code, 10 runs (384 atoms): 210 to 680 s each on 16 vCPUs (AMD EPYC, Intel Xeon)."]}